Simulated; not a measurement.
{"material": "amorphous Mo₆₀B₄₀", "nominal_atomic_percent": {"B": 40.0, "Mo": 60.0}, "how_its_cells_were_made": "The learned potential PET-MAD-S 1.6 cooled 6 melts of about 100 atoms (starting temperature 3600 to 3900 K) at 98 to 110 K/ps, with its pressure corrected to DFT's, to 45% of their starting temperature, and then to 300 K in a few ps. VASP, in r²SCAN at one k-point, without spin, then relaxed each glass's atoms and volume at 0 K. So fast a quench leaves more disorder than a real glass has, and the composition may really crystallise or unmix.", "cell": "Number 4 of 6. One cell's values scatter about the glass's.", "atoms_in_the_cell": {"B": 40, "Mo": 60}, "structure": {"method": "A learned potential's quench, relaxed in r²SCAN by VASP.", "cubic_cell_side_angstrom": 10.621, "positions_angstrom": {"B": [[6.33, 2.51, 3.89], [10.21, 4.06, 9.52], [2.34, 8.52, 2.68], [2.43, 7.41, 8.6], [5.5, 9.77, 2.66], [10.39, 8.52, 0.42], [7.75, 1.07, 1.29], [3.64, 6.84, 9.75], [8.79, 9.2, 8.48], [1.48, 10.29, 8.2], [9.06, 8.16, 9.86], [4.7, 4.15, 6.18], [8.22, 10.03, 6.29], [0.65, 4.04, 8.0], [8.82, 4.61, 6.13], [4.94, 4.17, 7.99], [4.63, 0.73, 10.56], [5.89, 6.97, 7.03], [8.59, 6.37, 5.99], [5.61, 3.59, 0.89], [1.34, 5.75, 1.55], [7.34, 8.93, 9.5], [2.24, 4.37, 2.53], [1.39, 0.8, 2.19], [9.7, 3.52, 3.5], [4.73, 7.95, 6.15], [4.46, 0.18, 3.72], [2.16, 2.79, 5.4], [8.41, 5.46, 1.63], [3.63, 4.77, 9.09], [9.46, 8.64, 4.05], [2.98, 1.04, 10.32], [9.52, 6.97, 4.63], [3.2, 7.05, 5.37], [8.22, 1.12, 6.46], [0.78, 2.06, 1.15], [6.48, 3.67, 8.72], [6.05, 3.77, 5.04], [0.73, 9.63, 6.55], [9.88, 1.82, 6.37]], "Mo": [[0.91, 0.09, 10.62], [1.33, 6.28, 6.74], [4.58, 7.83, 1.09], [3.35, 10.27, 1.67], [3.47, 4.98, 0.68], [5.61, 1.42, 2.14], [3.13, 6.41, 2.97], [1.84, 7.7, 0.62], [0.4, 8.35, 8.76], [4.41, 2.83, 9.74], [5.93, 2.27, 7.03], [0.19, 3.73, 5.87], [9.76, 7.12, 2.38], [6.1, 9.88, 0.45], [7.96, 4.53, 10.21], [6.76, 1.83, 10.02], [0.3, 9.5, 2.38], [6.7, 0.39, 4.73], [5.66, 5.71, 9.58], [7.5, 7.37, 0.5], [6.95, 8.29, 5.59], [3.04, 2.38, 1.56], [2.21, 10.5, 4.21], [6.81, 4.97, 6.83], [1.22, 2.63, 3.49], [2.81, 4.79, 4.96], [9.44, 2.08, 10.41], [3.6, 0.79, 8.17], [10.43, 4.09, 1.4], [5.31, 6.05, 4.86], [4.75, 3.98, 3.08], [1.55, 5.51, 9.43], [9.93, 0.37, 8.01], [9.9, 0.04, 4.95], [4.17, 2.1, 4.85], [0.54, 5.43, 3.74], [6.95, 10.6, 8.07], [9.69, 1.4, 2.46], [9.59, 8.3, 6.43], [9.66, 5.56, 7.88], [6.65, 7.79, 2.99], [7.98, 5.37, 4.04], [7.71, 3.25, 2.09], [6.09, 5.63, 1.78], [8.0, 9.86, 2.7], [3.12, 9.4, 9.67], [5.17, 8.47, 8.49], [1.52, 2.68, 9.71], [7.74, 7.19, 8.25], [9.93, 6.3, 10.51], [2.75, 8.82, 6.83], [4.17, 8.61, 4.04], [8.9, 10.16, 0.04], [1.53, 1.11, 6.47], [8.64, 2.94, 7.9], [1.12, 8.01, 4.6], [8.22, 2.8, 5.01], [2.79, 3.51, 7.39], [4.71, 10.33, 6.08], [3.87, 6.14, 7.37]]}}, "density": {"method": "The volume that VASP's r²SCAN gave after the learned potential's quench.", "known_error": "Against 31 measured amorphous metals it was 3% high on average, and its root-mean-square error in a change was 9%.", "g_per_cm3": 8.58}, "resistivity": {"method": "Calculated by the Kubo–Greenwood formula, in r²SCAN without spin, by our plane-wave PAW DFT code, at 500 eV on a shifted 3×3×3 mesh. The formula's delta function is broadened to a half-width of 0.1 eV at 1/e of its height. The conductivity is averaged over the axes. The structure is VASP's relaxed one, with no thermal motion, so the temperature enters only by the Fermi function. Spin–orbit coupling, localisation beyond the cell, and a real sample's impurities, voids and surfaces are left out.", "known_error": "It narrowly missed our bar on 93 measured amorphous metals with under 40% of Mn, Fe and Co. It was about 10% low on average, and the root-mean-square error of the logarithm was 26% (32% among films), against 53% for one constant. By a split made afterwards, the 71 that are based on transition metals give 21% against 28%, with 83% of clearly different pairs in the right order, where our bar is 85%. All ten that measure over 300 µΩ cm came out at 0.4 to 0.7 of that. Only one of the 93 held nitrogen, and none was a boride or phosphide of an early transition metal.", "at_300_k_microohm_cm": 145.0, "at_other_broadenings_microohm_cm": {"0.05 eV": 146.0, "0.2 eV": 142.0, "0.4 eV": 138.0}, "notes_on_the_results": {"cautions": ["Among the checked alloys that were calculated at 100 to 200 µΩ cm, one constant did as well as this method (22%), so a small difference from another such alloy may not be real."]}}, "density_of_states": {"method": "Our sums over the same levels, in r²SCAN without spin, by our plane-wave PAW DFT code, each broadened by exp(−x²/s²) with s = 0.15 eV, and counting both spins.", "known_error": "It wasn't checked against measurements. A measured Sommerfeld coefficient is larger than the bare one, by the electrons' coupling to vibrations and spins.", "at_the_fermi_level_per_ev_and_atom": 0.48}, "run_times": ["r²SCAN ground state and Kubo–Greenwood sums in our DFT code (100 atoms): 114 s on 16 vCPUs (AMD EPYC)."]}